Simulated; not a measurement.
{"formula": "Ca2Ir5InSi2", "space_group": "P4/mbm", "property": "electric field gradients and quadrupole couplings", "method": {"name": "r²SCAN", "program": "dft", "known_error": "These runs use's own PAW data, which differ from the ground state's."}, "notes": ["The gradients are for atoms at rest. Vzz is the tensor's principal value of largest size. A coupling is the size of eQVzz/h, for the isotope's tabulated quadrupole moment Q (Stone, IAEA, INDC(NDS)-0833, 2021). A site's number counts its element's sites in the structure's order.", "Spin–orbit coupling is left out, which can move the gradients at and beside Ir and In. In our tests it moved some heavy elements' by next to nothing, and Bi's in Bi₂Se₃ by over half."], "caution": "Some of these results are doubtful; see the notes after them.", "values": {"sites": {"Ca": {"Vzz_1e21_V_per_m2": -1.71, "asymmetry": 0.7, "isotope": "43Ca", "quadrupole_coupling_size_MHz": 1.69, "highest_NQR_line_MHz": 0.343}, "Ir1": {"Vzz_1e21_V_per_m2": 14.2, "asymmetry": 0.75, "Vzz_axis": "along c", "isotope": "191Ir", "quadrupole_coupling_size_MHz": 279, "highest_NQR_line_MHz": 152}, "Ir2": {"Vzz_1e21_V_per_m2": 9.73, "asymmetry": 0.57, "Vzz_axis": "along c", "isotope": "191Ir", "quadrupole_coupling_size_MHz": 192, "highest_NQR_line_MHz": 101}, "In": {"Vzz_1e21_V_per_m2": 6.45, "asymmetry": 0.0, "isotope": "115In", "quadrupole_coupling_size_MHz": 120, "highest_NQR_line_MHz": 20.1}, "Si": {"Vzz_1e21_V_per_m2": -1.77, "asymmetry": 0.85}}}, "structure": {"cell": {"a": 9.883, "c": 3.404}, "sites": [["Ca", "4g", 0.1749, 0.6749, 0], ["Ir", "2c", 0, 0.5, 0.5], ["Ir", "8j", 0.0687, 0.2172, 0.5], ["In", "2a", 0, 0, 0], ["Si", "4g", 0.3759, 0.8759, 0]], "relaxed_in": "r²SCAN", "starting_structure": "a calculated one from the Alexandria database"}, "ground_state": {"method": "r²SCAN", "program": "dft", "energy_above_hull_meV_per_atom": 86, "magnetic_order": "none"}, "notes_on_the_results": {"notes": ["By Löwdin's projections in the DFT code, Ir1's d orbitals hold 8.16 electrons, and dxy + dx²−y² − (dxz + dyz)/2 − dz² is +0.01, with z along the axis of Vzz; Ir2's d orbitals hold 8.19 electrons, and dxy + dx²−y² − (dxz + dyz)/2 − dz² is +0.02, with z along the axis of Vzz. These counts move charge from anions to cations, so they compare only between sites with like neighbours, and to about 0.03 electron. A positive imbalance makes Vzz more positive, but uneven p orbitals, which aren't counted, often outweigh it.", "The gradient at Ir1 and Ir2 is less sure than the known error says.", "At Ca, In and Si, a coarser mesh of k-points may change the gradient by up to a quarter, or by 0.04 × 10²¹ V/m² where it is small.", "Where the asymmetry is near 1, Vzz's sign and axis say little."]}, "run_times": {"this_property": ["r²SCAN single point with electric field gradients (20 atoms, 550 k-points): 2.4 min on 4 vCPUs (Intel Xeon).", "r²SCAN single point with electric field gradients on a coarser k-mesh as a check (20 atoms, 256 k-points): 57 s on 4 vCPUs (Intel Xeon).", "r²SCAN single point (20 atoms, 256 k-points): 18 s on 16 vCPUs (Intel Xeon).", "Together these used 18 vCPU-minutes."]}}